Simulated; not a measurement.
{"film": "amorphous In–Ga–Zn oxide (In:Ga:Zn = 1:3:6)", "defect": "one added H", "method": "Plane-wave PAW DFT in VASP 6.6.1, with the potentials In_d, Ga_d_GW, Zn, O and H, at 450 eV, in a periodic amorphous cell of about 72 metal atoms, made self-consistent at the one k-point (¼, ¼, ¼). Each run begins with a rough one in PBEsol, which in a charged cell gives a BRMIX warning, as it starts from neutral atoms. Every run is a single point at a structure that r²SCAN relaxed in our DFT code, in a cell that a learned potential had quenched. A defect's structure is a minimum from a search about one site. It needn't be the lowest there, nor its charge the stable one. The cell has one defect for about 100 O, and a uniform background cancels any charge. Its O are matched to the perfect film's by the least movement, which also names any vacant site, and a distance from the defect is from the nearest of that site and its H. The O K edge is the absorption of X-rays by one O's 1s electron, in the dipole approximation, as the mean of three polarisations. The cell is made self-consistent, without spin, with a whole 1s electron or half of one taken from that O and from the cell, in the meta-GGA r²SCAN or LAK. With that density held, the empty levels are found at four special k-points. A line's energy is its level, plus the cost in total energy of the whole hole in the same functional, plus one constant for each method, which puts crystalline ZnO's highest peak at 537.6 eV, the median of seven published spectra, which span 1.1 eV. Lines are Gaussians, 1 eV wide at half height, and there are no vibrations or excitations of a second electron. Everything is for 528 to 548 eV. The edge is where the cross-section first reaches 0.25 Mb, the mean energy is weighted by it, and a peak is a maximum that stands out by 3% of the highest. An initial-state shift is the depth of r²SCAN's 1s level with no hole, less the mean in the perfect cell. For that, the levels of the half of the atoms that lie furthest from the defect are aligned with the perfect cell's. The O is the hydroxyl's, or at a vacancy the one within 4 Å whose level the vacancy changes most, up or down. It's compared with the O at the same site of the perfect film. A film's spectrum would be the mean over all its O. The initial-state shifts aren't corrected for the charged defect's periodic images or background. In, Ga and Zn count as bonded to O within 2.65, 2.35 and 2.5 Å, and to H within 2.45, 2.2 and 2.25, and H to O within 1.3.", "film's_making": "The film is modelled by 8 cubic, periodic and stoichiometric cells of 154 atoms, with no surface and no hydrogen of their own. A learned potential cooled each from a melt, at 10 K/ps from 1,900 to 700 K, at no pressure. r²SCAN relaxed the cells to zero pressure, though a cube keeps a shear stress of about 1 GPa, and aged them: it put a vacancy (neutral, and +2) or a proton at each O, or a hydride beside each metal atom, relaxed, undid that and relaxed again, and kept any form that was over 0.04 eV lower with no O–O or metal–metal bond. A wider search can still find lower ones. A sputtered or ALD film isn't made so, and its structure may differ.", "known_errors": "At three sites in r²SCAN with a whole hole, a 3×3×3 mesh in place of the four k-points changed the cross-section by 1% on average, and moved the edge and peaks by at most 0.1 eV, though a faint peak can come or go. No larger cell was tried, and no second code has repeated a spectrum.", "lab_check": "Six measured peaks of crystalline β-Ga₂O₃, In₂O₃ and Mg(OH)₂ were compared with our nearest ones. On the scale that we had fixed beforehand, from the highest peaks of ZnO and MgO, r²SCAN's with a whole hole were 1.0 eV off on average, or 30% of the peaks' spacing, which misses our bar of 15%. That matched different peaks of MgO, so after seeing the spectra we set the scale here on ZnO alone. On it the miss is 0.5 eV (15%) with a whole hole in either functional, which is no fresh test. Half a hole does as well on the oxides, but gives no separate first peak in the hydroxide. The heights weren't checked, and we found no measured spectrum of a film like these or of a defect.", "series": "O K edges: added H atoms in amorphous In–Ga–Zn oxide (In:Ga:Zn = 1:3:6)", "cell": {"name": "cell 3, site 112", "atoms_with_no_defect": "In7 Ga21 Zn42 O84", "side_Å": 12.53, "film's_density_g/cm³": 5.44}, "charge": "+1", "hydrogen_is": "a hydroxyl", "atoms_within_4_Å_of_the_defect_or_described_below,_by_their_numbers_in_this_cell,_xyz_in_Å": "H 154: 0.00 0.00 0.00; O 79: 0.83 0.05 -0.57; O 121: -1.25 0.14 1.07; Zn 33: 1.89 1.43 0.22; Ga 25: 1.42 -1.51 -1.38; Zn 66: -0.68 -1.27 2.21; Zn 31: -0.91 1.76 1.93; Zn 54: -1.41 -0.97 -2.28; O 122: 1.42 -2.59 0.16; O 102: 0.83 2.43 1.50; O 85: -1.30 0.97 -2.50; Zn 68: -2.97 -0.35 0.33; O 77: 1.13 -1.15 2.64; O 109: 0.13 -2.10 -2.51; O 112: -2.53 -1.92 -0.89; O 114: 1.25 2.69 -1.44; Ga 22: 0.29 1.79 -2.83; Ga 27: 2.36 -2.07 1.70; Zn 44: 0.14 3.67 -0.06; Zn 30: -2.56 2.27 -1.65; O 123: -1.71 3.47 -0.40; O 128: 3.03 -1.21 -2.18", "O": "atom 79", "is": "a hydroxyl's O", "neighbours_(and_how_many_O_each_metal_has)": "Ga at 1.86 Å (4 O), Zn at 1.91 Å (4 O); H at 1.005 Å", "from_the_defect_Å": 1.0, "in_the_perfect_film": "Ga at 1.82 Å (4 O), Zn at 1.90 Å (4 O), Ga at 2.06 Å (5 O)", "moved_from_there_Å": 0.56, "initial-state_shift_in_r²SCAN_eV": 0.73, "of_which_the_change_from_the_perfect_film_eV": 1.08, "absorption_in_the_perfect_film": {"cross-section_in_Mb_at_every_0.5_eV_from_528_eV": {"r²SCAN, whole hole": "0.00 0.00 0.00 0.00 0.00 0.01 0.04 0.12 0.28 0.48 0.65 0.82 0.87 0.82 0.82 0.78 0.71 0.73 0.87 0.98 0.86 0.67 0.63 0.66 0.63 0.56 0.50 0.50 0.49 0.44 0.38 0.39 0.42 0.42 0.42 0.41 0.37 0.36 0.36 0.36 0.35", "r²SCAN, half a hole": "0.00 0.00 0.00 0.00 0.01 0.03 0.06 0.14 0.27 0.42 0.60 0.76 0.83 0.84 0.82 0.73 0.70 0.83 1.05 1.12 0.96 0.86 0.88 0.87 0.79 0.68 0.68 0.73 0.67 0.54 0.48 0.50 0.49 0.48 0.48 0.47 0.45 0.44 0.44 0.44 0.43", "LAK, whole hole": "0.00 0.00 0.00 0.00 0.00 0.02 0.07 0.16 0.33 0.50 0.64 0.80 0.82 0.79 0.79 0.75 0.69 0.75 0.88 0.92 0.77 0.63 0.61 0.64 0.60 0.51 0.46 0.49 0.50 0.44 0.39 0.40 0.42 0.41 0.41 0.39 0.35 0.34 0.35 0.35 0.35"}, "peaks_in_eV_(and_Mb)": {"r²SCAN, whole hole": "533.8 (0.88), 537.5 (0.98), 539.6 (0.66), 545.1 (0.42)", "r²SCAN, half a hole": "534.5 (0.84), 537.3 (1.13), 541.5 (0.73)", "LAK, whole hole": "533.8 (0.83), 537.3 (0.93), 539.5 (0.64), 541.8 (0.50), 544.0 (0.42)"}, "edge_eV": {"r²SCAN, whole hole": 531.93, "r²SCAN, half a hole": 531.93, "LAK, whole hole": 531.78}, "mean_energy_eV": {"r²SCAN, whole hole": 538.77, "r²SCAN, half a hole": 539.14, "LAK, whole hole": 538.72}}, "absorption_with_the_defect": {"cross-section_in_Mb_at_every_0.5_eV_from_528_eV": {"r²SCAN, whole hole": "0.00 0.00 0.00 0.00 0.00 0.00 0.00 0.00 0.00 0.01 0.04 0.12 0.27 0.43 0.65 0.85 0.85 0.82 0.83 0.85 0.88 1.08 1.46 1.59 1.33 1.06 0.89 0.70 0.55 0.45 0.40 0.36 0.35 0.33 0.31 0.34 0.39 0.45 0.44 0.40 0.39", "r²SCAN, half a hole": "0.00 0.00 0.00 0.00 0.00 0.00 0.00 0.00 0.01 0.03 0.07 0.15 0.24 0.35 0.51 0.66 0.69 0.68 0.70 0.71 0.72 0.80 1.03 1.18 1.16 1.24 1.49 1.51 1.20 0.91 0.70 0.57 0.49 0.42 0.42 0.45 0.52 0.56 0.54 0.50 0.48", "LAK, whole hole": "0.00 0.00 0.00 0.00 0.00 0.00 0.00 0.00 0.00 0.01 0.04 0.13 0.28 0.44 0.63 0.85 0.86 0.80 0.80 0.82 0.87 1.08 1.43 1.54 1.30 1.03 0.87 0.71 0.56 0.44 0.38 0.35 0.34 0.33 0.31 0.33 0.39 0.45 0.44 0.39 0.38"}, "peaks_in_eV_(and_Mb)": {"r²SCAN, whole hole": "535.7 (0.87), 539.4 (1.60), 546.7 (0.45)", "r²SCAN, half a hole": "541.2 (1.55), 546.5 (0.56)", "LAK, whole hole": "535.7 (0.88), 539.4 (1.55), 546.7 (0.45)"}, "edge_eV": {"r²SCAN, whole hole": 533.94, "r²SCAN, half a hole": 534.08, "LAK, whole hole": 533.92}, "mean_energy_eV": {"r²SCAN, whole hole": 539.88, "r²SCAN, half a hole": 540.66, "LAK, whole hole": 539.88}}, "change_from_the_perfect_film_eV": {"edge": {"r²SCAN, whole hole": 2.02, "r²SCAN, half a hole": 2.15, "LAK, whole hole": 2.14}, "mean energy": {"r²SCAN, whole hole": 1.11, "r²SCAN, half a hole": 1.52, "LAK, whole hole": 1.16}}, "run_times": ["r²SCAN ground state, with core levels and field gradients, in VASP, 2 runs (154 to 155 atoms): 355 to 480 s each on 16 vCPUs (AMD EPYC, Intel Xeon).", "r²SCAN single point with a core hole, and its absorption at that density, in VASP, 2 runs (154 to 155 atoms): 1,642 to 2,259 s each on 16 vCPUs (Intel Xeon).", "r²SCAN single point with half a core hole, and its absorption at that density, in VASP, 2 runs (154 to 155 atoms): 1,530 to 2,281 s each on 16 vCPUs (AMD EPYC, Intel Xeon).", "LAK single point with a core hole, and its absorption at that density, in VASP, 2 runs (154 to 155 atoms): 1,860 to 2,079 s each on 16 vCPUs (Intel Xeon).", "LAK ground state, with core levels and field gradients, in VASP, 2 runs (154 to 155 atoms): 543 to 636 s each on 16 vCPUs (Intel Xeon)."]}